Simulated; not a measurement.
{"material": "A free film of cubic (Fm-3m) HfO2 with (111) faces, 5 layers of cations thick, at +1.5% biaxial strain, bare", "series": ["A free film of cubic (Fm-3m) HfO2 with (111) faces, 5 layers of cations thick, bare. What changes is the strain.", "A free film of HfO2 with faces that come from the fluorite cube's {111}, 5 layers of cations thick, at +1.5% biaxial strain, bare. What changes is the phase and its face.", "A free film of a compound in the phase cubic (Fm-3m) with (111) faces, 5 layers of cations thick, at +1.5% biaxial strain, bare. What changes is the compound."], "method": "Plane-wave PAW DFT in VASP 6.6.1, with static nuclei and a 600 eV cutoff, on a neutral periodic film of Hf20O40 with 14 Å of vacuum and a dipole correction. It was cut from the crystal's r²SCAN+rVV10 structure (indexed on a cell of 5.040, 5.040 and 5.040 Å at 90.0°, 90.0° and 90.0°), with a face of 7.234 × 7.234 Å at 60.0°. Energies are on a 1×2 k-mesh that is shifted off Γ. Levels are on a 2×2 one with Γ, which can miss a band's edge, and so are HSE06's energies, as differences from r²SCAN+rVV10's. One-shot HSE06 is HSE06's energy and levels on r²SCAN+rVV10's orbitals, without self-consistency. There is no vibrational energy, substrate or electrode. The learned potential PET-MAD, with an electrostatic term of ours, relaxed 247 arrangements of a face on 1 cut between the layers of cations, with the inside held, and then 59 whole films. It also relaxed 2 starts made from the forms that like films take at another thickness or strain, in a smaller cell or in a like compound. With steps from PET-MAD, r²SCAN+rVV10 relaxed 3 structures, and this is the lowest that keeps the phase. The others ended -0.96 and -1.63 eV from it. No larger cell was searched, and no other phase unless this film or a like one fell into it. It was held to the symmetry that it was cut with. The other functionals' values are single points on that structure and on its crystal's. By our own marks, a film keeps its phase if at most a twentieth of its middle layers' bonds break, as few are new, and as vectors they lie within 0.11 Å of the crystal's on average. A bond that moves by over 1.2 Å counts as broken.", "known_errors": ["r²SCAN+rVV10's bare surface energies, as means over Wulff shapes, against 17 measured on oxides, nearly all by calorimetry on powders: 28% off on average (our mark is 25%), and 7 are too large in size; the changes between them are 79% off (mark 50%), and 37 of 49 go the right way. This missed our marks. The measurements disagree too: monoclinic ZrO2 has 3.45 J/m² by its heat of solution (Radha et al., 2009), and 1.93 by that of adsorbing water (Drazin and Castro, 2015).", "r²SCAN+rVV10's shifts of the outer atoms, against 18 from diffraction on TiO2, Al2O3, MgO and ZnO: 64% off on average (our mark is 40%), and 12 are too large in size; 16 of 18 have the right sign. This missed our marks.", "The crystals' ionisation energies in HSE06, one-shot or self-consistent, against 9 from photoemission on oxides and GaN: 7% off on average (our mark is 10%), and 3 are too large in size; the changes between them are 71% off (mark 50%), and 24 of 27 go the right way. This missed our marks.", "A search with twice the effort, from another seed, found a lower form, by over 0.02 J/m², in 0 of 40 bare films that keep their phase. The largest gain was 0.00 J/m², or 0% of their mean surface energy.", "The records give the forms so found, but a film with no such start may have missed as much.", "In PBEsol, Quantum ESPRESSO's energies for each area differ from VASP's by 1.1% on average, in 82 of our bare films.", "On average over the 348 of our bare HfO2 films that had both, one-shot HSE06 differs from self-consistent HSE06 by 0.3% in the energy for each area, +0.05 eV (+0.6%) in the ionisation energy and +0.13 eV (+2.5%) in the gap.", "Another code, our DFT code, with its own PAW files, puts the polar, antipolar and tetragonal crystals' r²SCAN+rVV10 energies over the monoclinic's within 2.1 meV per cation of VASP's, and within 3.5%."], "thickness_at_the_crystal's_density_nm": 1.43, "r²SCAN+rVV10_phase": "Of the 64 bonds that its middle has as cut, it has broken 0, and it has made 0 new. As vectors they lie 0.00 Å from the crystal's. The coordination there is 8.0. So it keeps its phase, but only while its symmetry is held. Without its symmetry, the lowest film that was found lies 1.63 eV a cell (82 meV per cation) lower in r²SCAN+rVV10, at the same lattice. Of the 64 bonds that that one's middle has as cut, it has broken 8, and it has made 0 new. As vectors they lie 0.55 Å from the crystal's. The coordination there is 6.6. So it has left its phase, as it was cut. Of the compound's crystals that we calculated, each turned and strained to fit, the nearest to its middle is polar orthorhombic (Pca2₁), with the atoms a root-mean-square 0.08 Å off, and the next is rhombohedral (R3), at 0.25 Å.", "energies": {"about": "The film's energy over that of its crystal under the same strain, for the area of its two faces, so it's their mean.", "surface_energy_J_per_m2": {"r²SCAN+rVV10": 1.482, "r²SCAN": 1.231, "PBEsol": 1.177, "LDA": 1.428, "one-shot HSE06": 1.123, "spread_as_percent_of_the_main_value": 24}, "the_compound's_usual_phase": "monoclinic (P2₁/c)", "the_film's_energy_over_that_phase's_crystal_meV_per_cation": {"r²SCAN+rVV10": 637.3, "r²SCAN": 592.3, "PBEsol": 550.2, "LDA": 598.7, "one-shot HSE06": 570.3}, "its_own_crystal's_part_of_that_meV_per_cation": {"r²SCAN+rVV10": 217.9, "r²SCAN": 244.0, "PBEsol": 217.3, "LDA": 194.8, "one-shot HSE06": 252.5}}, "r²SCAN+rVV10_stress": {"about": "The film's stress beyond its crystal's, as the mean of its two faces. It's positive where a face would shrink, and x is along the cell's first axis.", "surface_stress_N_per_m": {"xx": 6.03, "yy": 6.02, "xy": -0.01}, "the_crystal's_own_GPa": {"xx": 4.9, "yy": 4.89, "xy": 0.0}}, "levels_eV": {"the_top's_vacuum_over_the_bottom's": {"r²SCAN+rVV10": 0.0, "r²SCAN": 0.0, "PBEsol": 0.0, "LDA": 0.0}, "about_the_edges": "Against the vacuum beside each face. The film's own edges are its last filled and first empty levels, wherever in the film they lie. The crystal's edges are those of the bulk, placed by the mean potential at the middle layers' cations, so they leave out surface states and confinement.", "the_film's_own_edges": {"r²SCAN+rVV10": {"top": {"ionisation_energy": 7.07, "electron_affinity": 2.62}, "bottom": {"ionisation_energy": 7.07, "electron_affinity": 2.62}, "gap": 4.45}, "one-shot HSE06": {"top": {"ionisation_energy": 7.78, "electron_affinity": 2.15}, "bottom": {"ionisation_energy": 7.78, "electron_affinity": 2.15}, "gap": 5.62}}, "the_crystal's_edges": {"r²SCAN+rVV10": {"top": {"ionisation_energy": 7.07, "electron_affinity": 2.8}, "bottom": {"ionisation_energy": 7.07, "electron_affinity": 2.8}, "gap": 4.27}, "one-shot HSE06": {"top": {"ionisation_energy": 7.76, "electron_affinity": 2.34}, "bottom": {"ionisation_energy": 7.76, "electron_affinity": 2.34}, "gap": 5.43}}}, "r²SCAN+rVV10_structure": {"about": "Coordinations are Hoppe's effective ones, with their weighted bond lengths. An anion's charge is Bader's, with its hydrogens'. A face's anions are those down to 1.2 Å under its outer layer of cations.", "space_group_within_0.05_A": "P-3m1", "its_cut_leaves_two_like_faces": true, "the_crystal": {"coordination": 8.0, "bond_A": 2.191, "bader_charge_e": 2.7, "anions": ["8 O on 4 cations at 2.19 Å, -1.35 e"]}, "layers_of_cations_from_the_top": {"coordination": [6.9, 7.9, 8.0, 7.9, 6.9], "bond_A": [2.192, 2.186, 2.193, 2.186, 2.192], "bader_charge_e": [2.68, 2.7, 2.71, 2.7, 2.68]}, "spacings_between_them_A": [2.814, 2.868, 2.868, 2.814], "their_changes_from_the_crystal's_percent": [-1.6, 0.3, 0.3, -1.6], "each_face's_anions_and_any_foreign_ones_inside": {"top": ["4 O on 3 cations at 2.22 Å, -1.35 e", "4 O on 4 cations at 2.18 Å, -1.35 e"], "bottom": ["4 O on 3 cations at 2.22 Å, -1.35 e", "4 O on 4 cations at 2.18 Å, -1.35 e"]}, "cell_A": [[7.234, 0.0, 0.0], [3.617, 6.265, 0.0], [0.0, 0.0, 26.9]], "fractional_positions": {"O": "0.1667 0.1667 0.7393; 0.6667 0.6667 0.7393; 0.1667 0.6667 0.7393; 0.6667 0.1667 0.7393; 0.3333 0.3333 0.6851; 0.8333 0.8333 0.6851; 0.8333 0.3333 0.6851; 0.3333 0.8333 0.6851; 0.5000 0.5000 0.6330; 0.0000 0.0000 0.6330; 0.5000 0.0000 0.6330; 0.0000 0.5000 0.6330; 0.6667 0.6667 0.5806; 0.1667 0.1667 0.5806; 0.1667 0.6667 0.5806; 0.6667 0.1667 0.5806; 0.8333 0.8333 0.5260; 0.3333 0.3333 0.5260; 0.8333 0.3333 0.5260; 0.3333 0.8333 0.5260; 0.0000 0.0000 0.4740; 0.5000 0.5000 0.4740; 0.5000 0.0000 0.4740; 0.0000 0.5000 0.4740; 0.1667 0.1667 0.4194; 0.6667 0.6667 0.4194; 0.1667 0.6667 0.4194; 0.6667 0.1667 0.4194; 0.3333 0.3333 0.3670; 0.8333 0.8333 0.3670; 0.8333 0.3333 0.3670; 0.3333 0.8333 0.3670; 0.5000 0.5000 0.3149; 0.0000 0.0000 0.3149; 0.5000 0.0000 0.3149; 0.0000 0.5000 0.3149; 0.1667 0.1667 0.2607; 0.6667 0.6667 0.2607; 0.1667 0.6667 0.2607; 0.6667 0.1667 0.2607", "Hf": "0.0000 0.0000 0.7112; 0.0000 0.5000 0.7112; 0.5000 0.0000 0.7112; 0.5000 0.5000 0.7112; 0.3333 0.3333 0.6066; 0.3333 0.8333 0.6066; 0.8333 0.3333 0.6066; 0.8333 0.8333 0.6066; 0.6667 0.6667 0.5000; 0.6667 0.1667 0.5000; 0.1667 0.6667 0.5000; 0.1667 0.1667 0.5000; 0.0000 0.0000 0.3934; 0.0000 0.5000 0.3934; 0.5000 0.0000 0.3934; 0.5000 0.5000 0.3934; 0.3333 0.3333 0.2888; 0.3333 0.8333 0.2888; 0.8333 0.3333 0.2888; 0.8333 0.8333 0.2888"}}, "run_times": ["a crystal's r²SCAN+rVV10 relaxation in VASP, with steps from PET-MAD, 7 runs (12 atoms): 264 to 519 s each on 8 vCPUs (AMD EPYC, Intel Xeon).", "a search of the faces with the learned potential PET-MAD, 2 runs (60 atoms): 354 to 543 s each on 16 vCPUs (AMD EPYC, Intel Xeon).", "a film's r²SCAN+rVV10 relaxation in VASP, with steps from PET-MAD, 5 runs (60 atoms): 530 to 2,260 s each on 16 vCPUs (AMD EPYC, Intel Xeon).", "relaxations with the learned potential PET-MAD (60 atoms): 148 s on 8 vCPUs (Intel Xeon).", "a film's single points in VASP, in r²SCAN+rVV10, r²SCAN, PBEsol and the LDA, with Bader's charges by critic2 (60 atoms): 1,327 s on 16 vCPUs (AMD EPYC).", "a film's one-shot HSE06 single point in VASP, after one in r²SCAN+rVV10 (60 atoms): 1,027 s on 16 vCPUs (AMD EPYC).", "a crystal's single points in VASP, in r²SCAN+rVV10, r²SCAN, PBEsol and the LDA, with Bader's charges by critic2, 3 runs (12 atoms): 202 to 262 s each on 8 vCPUs (AMD EPYC, Intel Xeon).", "a crystal's one-shot HSE06 single point in VASP, after one in r²SCAN+rVV10, 4 runs (12 atoms): 135 to 287 s each on 8 vCPUs (AMD EPYC, Intel Xeon).", "a crystal's r²SCAN+rVV10 relaxation in VASP, with steps from PET-MAD, 3 runs (12 to 24 atoms): 415 to 482 s each on 16 vCPUs (AMD EPYC).", "a crystal's single points in VASP, in r²SCAN+rVV10, r²SCAN, PBEsol and the LDA, with Bader's charges by critic2 (12 atoms): 176 s on 16 vCPUs (AMD EPYC)."]}